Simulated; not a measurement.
{"formula": "C17H17N3OS", "space_group": "P-1", "property": "Bader charges", "method": {"name": "r²SCAN+rVV10, with Bader's analysis of the density", "program": "our DFT code", "known_error": "In our tests on over 100 crystals, our DFT code's and VASP's mean charges of an element differed by 0.01 e in the median, and by about 0.3 e at most, in perchlorates, where our DFT code's match a calculation with all the electrons."}, "notes": ["Sites are numbered by element in the order of the structure's list, and are given only where an element's atoms differ by 0.05 e or more.", "A Bader charge is not an oxidation state: in a salt it's usually smaller, and in an alloy it also counts how the atoms share the space.", "Our own script averages the atoms' charges, and gives any maximum of the density on a bond between two like atoms of a non-metal or metalloid to those atoms.", "The remaining notes are on the crystal's structure and ground state.", "In a crystal of molecules, the gap in r²SCAN+rVV10 was typically 35 to 45% narrower than by G₀W₀ in our tests."], "values": {"mean_charges_e": {"C": 0.18, "H": 0.07, "O": -1.25, "N": -1.02, "S": 0.21}, "charges_of_unlike_sites_e": {"C1": -0.05, "C2": -0.04, "C3": -0.03, "C4": -0.02, "C5": -0.03, "C6": -0.02, "C7": -0.01, "C8": -0.03, "C9": 0.35, "C10": 0.31, "C11": 1.33, "C12": -0.22, "C13": 0.7, "C14": 0.47, "C15": -0.23, "C16": 0.0, "C17": 0.51, "H1": 0.04, "H2": 0.11, "H3": 0.06, "H4": 0.09, "H5": 0.05, "H6": 0.05, "H7": 0.07, "H8": 0.06, "H9": 0.05, "H10": 0.06, "H11": 0.1, "H12": 0.09, "H13": 0.11, "H14": 0.06, "H15": 0.06, "H16": 0.02, "H17": 0.03, "N1": -0.86, "N2": -0.89, "N3": -1.32}, "mean_basin_volumes_Å3": {"C": 10.0, "H": 6.4, "O": 17.3, "N": 11.8, "S": 26.7}}, "structure": {"cell": {"a": 6.882, "b": 8.428, "c": 13.397, "alpha": 104.53, "beta": 95.65, "gamma": 102.15}, "sites": [["C", "2i", -0.0039, 0.3684, 0.0879], ["C", "2i", 0.0293, 0.8011, 0.9152], ["C", "2i", 0.0982, 0.1536, 0.154], ["C", "2i", 0.1451, 0.4924, 0.1603], ["C", "2i", 0.1736, 0.3355, 0.4821], ["C", "2i", 0.1937, 0.1215, 0.713], ["C", "2i", 0.2229, 0.2125, 0.8194], ["C", "2i", 0.2468, 0.2759, 0.2276], ["C", "2i", 0.268, 0.4455, 0.2312], ["C", "2i", 0.2933, 0.5386, 0.7071], ["C", "2i", 0.3379, 0.6932, 0.3851], ["C", "2i", 0.3365, 0.0309, 0.6896], ["C", "2i", 0.3499, 0.9276, 0.5891], ["C", "2i", 0.3682, 0.3508, 0.5457], ["C", "2i", 0.3863, 0.192, 0.8779], ["C", "2i", 0.4632, 0.2716, 0.9912], ["C", "2i", 0.4865, 0.7394, 0.4776], ["H", "2i", 0.1004, 0.5953, 0.9668], ["H", "2i", 0.0711, 0.1217, 0.6557], ["H", "2i", 0.0797, 0.0222, 0.1524], ["H", "2i", 0.0494, 0.3083, 0.5251], ["H", "2i", 0.1462, 0.8977, 0.9715], ["H", "2i", 0.1263, 0.2907, 0.853], ["H", "2i", 0.1675, 0.6249, 0.1642], ["H", "2i", 0.151, 0.2335, 0.4106], ["H", "2i", 0.1685, 0.4527, 0.4618], ["H", "2i", 0.298, 0.6632, 0.6959], ["H", "2i", 0.1393, 0.4607, 0.6872], ["H", "2i", 0.2373, 0.925, 0.5249], ["H", "2i", 0.3422, 0.2402, 0.2832], ["H", "2i", 0.3444, 0.3144, 0.0303], ["H", "2i", 0.3481, 0.5531, 0.7886], ["H", "2i", 0.4111, 0.6178, -0.0035], ["H", "2i", 0.5158, 0.185, 0.0297], ["O", "2i", 0.177, 0.7321, 0.3681], ["N", "2i", 0.4053, 0.5751, 0.3099], ["N", "2i", 0.4223, 0.4554, 0.6434], ["N", "2i", 0.4859, 0.8426, 0.5749], ["S", "2i", 0.4941, 0.9413, 0.1989]], "relaxed_in": "r²SCAN+rVV10", "starting_structure": "a measured one from the Crystallography Open Database"}, "ground_state": {"method": "r²SCAN+rVV10", "program": "our DFT code", "energy_above_hull_meV_per_atom": 219, "magnetic_order": "none"}, "notes_on_the_results": {"notes": ["The remaining notes are on the crystal's structure and ground state.", "Its volume ends 9% smaller than in the measured structure from which it began. The calculation leaves out thermal and zero-point expansion."]}, "run_times": {"this_property": ["Our DFT code, r²SCAN+rVV10 single point with Bader charges (78 atoms, 64 k-points): 70 s on 16 vCPUs (Intel Xeon)."]}}